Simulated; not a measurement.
{"material": "amorphous Si₇₇La₂₃ oxide", "nominal_atomic_percent": {"La": 7.97, "O": 65.34, "Si": 26.69}, "how_its_cells_were_made": "The learned potential PET-MAD-S 1.6 cooled 6 melts of about 100 atoms (starting temperature 3900 to 4200 K) at 86 to 92 K/ps, with its pressure corrected to DFT's, to 45% of their starting temperature, and then to 300 K in a few ps. VASP, in r²SCAN+rVV10 without spin, then relaxed each glass's atoms and volume at 0 K. Springs kept the hot anions from pairing. So fast a quench leaves more disorder than a real glass has, and the composition may really crystallise or unmix.", "cell": "Number 2 of 6. One cell's values scatter about the glass's.", "atoms_in_the_cell": {"La": 8, "O": 66, "Si": 27}, "structure": {"method": "A learned potential's quench, last relaxed in r²SCAN+rVV10 by our DFT code.", "cubic_cell_side_angstrom": 11.389, "positions_angstrom": {"La": [[8.95, 7.97, 1.88], [2.18, 4.73, 8.38], [1.84, 1.51, 10.85], [5.92, 1.92, 0.85], [6.08, 9.58, 7.29], [5.03, 10.34, 3.67], [9.5, 11.35, 9.91], [4.5, 3.19, 5.66]], "O": [[4.11, 1.29, 3.95], [3.84, 2.87, 7.94], [1.15, 2.55, 8.6], [0.38, 9.02, 8.02], [3.66, 5.33, 6.43], [5.76, 6.88, 1.22], [10.84, 1.45, 0.11], [5.81, 8.04, 9.39], [0.59, 6.26, 7.86], [3.42, 3.7, 3.39], [9.29, 5.74, 0.09], [4.49, 6.09, 3.31], [9.8, 7.68, 7.23], [8.83, 8.23, 4.9], [1.4, 6.5, 10.85], [3.99, 9.81, 1.77], [2.44, 5.47, 1.67], [0.06, 4.01, 3.98], [6.34, 4.12, 5.02], [1.55, 1.92, 3.39], [8.49, 1.72, 6.03], [1.16, 9.07, 10.52], [3.46, 11.19, 10.94], [4.42, 6.01, 10.54], [4.52, 0.32, 8.23], [7.04, 10.22, 5.32], [5.44, 2.17, 9.99], [3.68, 8.51, 10.78], [10.97, 7.9, 0.97], [0.21, 4.53, 0.69], [4.78, 4.45, 1.21], [1.21, 2.74, 5.96], [8.71, 10.01, 3.21], [6.16, 2.02, 7.31], [6.79, 3.2, 2.55], [8.22, 1.45, 0.02], [7.94, 6.15, 6.35], [10.88, 1.05, 7.11], [5.33, 7.65, 6.41], [7.16, 5.81, 3.13], [8.38, 1.29, 8.56], [9.3, 0.89, 2.24], [3.36, 1.92, 1.41], [6.26, 8.29, 3.32], [2.74, 9.89, 8.4], [2.14, 0.6, 6.93], [10.27, 6.1, 5.09], [9.61, 10.72, 5.6], [10.69, 1.53, 4.58], [8.62, 10.09, 0.73], [5.86, 5.43, 7.78], [8.03, 3.8, 7.62], [6.84, 5.12, 11.0], [10.05, 5.67, 2.52], [0.64, 11.31, 9.4], [8.2, 6.0, 8.95], [7.67, 9.79, 9.26], [8.8, 4.06, 4.16], [6.71, 0.04, 2.23], [2.31, 4.02, 10.71], [7.76, 7.7, 11.0], [5.84, 9.83, 11.26], [10.61, 7.52, 9.76], [3.7, 6.97, 8.37], [9.42, 3.4, 1.37], [4.13, 10.35, 6.12]], "Si": [[3.12, 2.08, 2.96], [7.47, 5.31, 7.64], [10.1, 4.8, 1.13], [9.51, 1.84, 0.93], [11.1, 7.54, 8.19], [8.04, 6.13, 10.52], [7.8, 2.21, 7.42], [5.46, 5.59, 0.29], [1.66, 5.12, 0.28], [0.32, 7.75, 10.95], [6.85, 8.96, 10.35], [4.32, 7.45, 9.79], [0.54, 2.55, 4.47], [4.67, 6.38, 7.1], [0.99, 1.7, 7.27], [3.75, 4.95, 2.42], [4.17, 9.9, 0.18], [7.23, 4.21, 3.69], [10.13, 4.92, 4.0], [8.25, 11.06, 1.99], [9.22, 7.01, 5.91], [1.26, 9.86, 9.1], [5.89, 6.83, 2.87], [4.99, 1.89, 8.51], [9.88, 0.91, 5.83], [8.51, 9.83, 4.81], [3.32, 10.99, 7.35]]}}, "density": {"method": "The volume that VASP's r²SCAN+rVV10 gave after the learned potential's quench.", "known_error": "It was 4% from the measured density (root mean square) in 45 oxide glasses and dense films.", "g_per_cm3": 3.29}, "thermal_conductivity": {"method": "Calculated by the harmonic theory of Allen and Feldman, in r²SCAN+rVV10 without spin, by our plane-wave PAW DFT code. That relaxed the cell's atoms again at its volume, to 0.003 eV/Å, and found its force constants by perturbation theory, at 500 eV and Γ. They were interpolated to 4×4×4 wavevectors, with the long-ranged forces of the Born charges. A mode's diffusivity sums its couplings to the others by the heat flux, and we gave that sum's delta function a Gaussian's standard deviation of 1.4 meV, which is four spacings of the lower half of the modes. The modes have Bose–Einstein statistics, and the structure is frozen at every temperature. Anharmonicity, the long free paths of sound waves, any electrons' heat and a film's interfaces are left out.", "known_error": "It usually reads low, and it failed its check on films. For about 55 bulk oxide glasses at room temperature, it gave a median 0.8 of the measured value, and 0.65 to 1.1 for eight in ten. About a quarter of those were measured as diffusivities, which we multiplied by our own heat capacities. For 19 oxide and nitride films the median was 0.8 too, but that range was 0.5 to 1.6, and it predicted the changes between one laboratory's films no better than assuming none. In–Zn and In–Ga–Zn oxides read 0.45 to 0.75, and no oxide of Hf or Zr could be checked. Other temperatures are nearly unchecked, and the cold values can be much lower still, as Si₃N₄'s was at 100 K.", "at_300_k_w_per_m_k": 0.673, "along_x_y_and_z_at_300_k_w_per_m_k": [0.661, 0.727, 0.632], "by_temperature_w_per_m_k": {"100 K": 0.354, "150 K": 0.476, "200 K": 0.562, "250 K": 0.625, "300 K": 0.673, "400 K": 0.74, "500 K": 0.783, "600 K": 0.811}}, "dielectric_response": {"method": "Perturbation theory in r²SCAN+rVV10 by our DFT code, on a shifted 2×2×2 mesh, with the ions' part from the harmonic modes at Γ. One soft mode can dominate that part in a cell.", "known_error": "These weren't themselves checked against measurements. In 356 oxide cells both constants were a median 2% above those of a method in VASP, whose static constant erred by about 25% against measured oxides. That one was 1.6 to 1.8 times too high for five of nine films with much La or Zr, and only 0.4 to 0.6 of the four highest measured constants, those of Nb₂O₅, SrTa₂O₆, LaLuO₃ and a bismuth borate.", "electronic_dielectric_constant": 2.62, "static_dielectric_constant": 7.53, "mean_born_charges_e": {"La": 3.91, "O": -1.8, "Si": 3.24}}, "run_times": ["r²SCAN+rVV10 relaxation, perturbation theory with a field and Allen–Feldman sums in our DFT code (101 atoms): 442 s on 16 vCPUs (AMD EPYC)."]}